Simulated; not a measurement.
{"material": "amorphous SiO₂/largely crystalline HfO₂ with an oxide layer of 50% Li and 50% Ti", "family": "dipole layers between amorphous silica and largely crystalline hafnia", "design": {"dopant": "Li", "codopant": "Ti", "share": 50}, "added_cations_1e14_per_cm2": {"Li": 3.63, "Ti": 3.63}, "method": "Learned potentials made this structure. NEP89 quenched the two films, and PET-MAD relaxed them, and then, with every mass set to 25 u, melted the middle of the stack at 5000 K, held it at 3200 K for 4.5 ps, cooled it to 1400 K in 9 ps and then to 100 K, and relaxed it. r²SCAN at 500 eV (PAW, Γ point, dipole correction) then relaxed it for up to 12 steps, towards 0.12 eV/Å. Atoms tagged 0 stayed where the potentials put them, and those tagged 2 moved as one body. The undoped stacks' and crystalline oxides' values were calculated beforehand in the DFT code, with the same PAW files. A threshold shift is the vacuum step of a blank, which is the same stack with a layer of HfO₂, less this stack's.", "check_against_measurements": "This method missed its check: for six elements, differences between mean shifts were 0.32 V off, where 0.25 was allowed and predicting no change gives 0.44. That supports a large change's direction, and not its size. The other quantities are unchecked. No measured shift was compared for Li. Measured with Ti alone, in other stacks: about +0.25 V for 1 nm of its oxide (Maeng et al., Applied Physics Letters 96, 082905, 2010).", "limits": "There is no silicon channel, gate metal or fixed charge, and the layer was put at the interface by hand. The potentials have no explicit long-range electrostatics. PET-MAD's energies favour large dipoles more than r²SCAN's do, so it probably exaggerates differences between layers. The slab's free faces can set its gap. The melt's height is fixed by an assumed volume for each oxide, which the added thickness mostly repeats.", "note": "This is one small glass. Its step scatters from glass to glass by 0.6 to 1.2 V, depending on the layer, so only the mean of many is a prediction. A state's shares are as the DFT code divides it among the atoms, and another division would give other shares.", "zero_of_the_shifts": "The blank only adds HfO₂ to HfO₂, which should shift nothing, yet its vacuum step lies 0.26 ± 0.05 V from that of the stack with no layer, for an unknown cause. So the zero of these shifts is unsure by about that much, and those from the blank were mostly more negative than the measured ones.", "threshold_shift_of_all_cells_V": {"mean": -0.652, "standard_error": 0.075, "cells": 128, "mean_from_the_stack_with_no_layer": -0.387}, "r2SCAN": {"vacuum_step_hafnia_less_silica_eV": -1.084, "slab_gap_eV": 2.216, "highest_filled_state_shares": {"O": 0.93, "Si": 0.05, "Hf": 0.0, "Li": 0.02, "Ti": 0.0}, "lowest_empty_state_shares": {"O": 0.18, "Si": 0.01, "Hf": 0.01, "Li": 0.0, "Ti": 0.79}, "threshold_shift_V": -0.509, "largest_force_left_eV_per_angstrom": 0.206, "dopants": {"Li": {"effective_coordination_number": 2.63, "oxygen_bond_angstrom": 1.879, "share_of_its_oxygens_on_Si": 0.89, "share_of_its_oxygens_on_Hf": 0.11}, "Ti": {"effective_coordination_number": 4.45, "oxygen_bond_angstrom": 1.876, "share_of_its_oxygens_on_Si": 0.21, "share_of_its_oxygens_on_Hf": 0.79}}, "Si_O_Si_bridges": 43, "oxygens_on_one_Si": 10, "O_O_bonds": 0}, "structure_from_the_learned_potentials": {"cell_angstrom": [10.5, 10.5, 28.0], "elements": "O O O Si O O Si O O Si Si Si O O Si Si O Si O Si O Si Si Si O O Si O Si O O O Si Si O O Si O O Si O O Si O O O O O O O O O O Si O Si Si O O Si O O O O O O O O Si O O O O O O O Hf Hf Hf Hf Hf Hf O Hf O Hf O O O O Hf O Hf O O O Hf O O Hf O O O O O O Hf Hf O O O O Hf Hf O O O O O O O O O O Hf O O O O O Hf Hf Hf Hf O Hf O Hf O O O O O Hf O O O O O O Li Li Ti Ti O Li O O Ti Ti Li O", "tags": "100100001000001110111101111100100010100001000010111100110001100001110101211222212111111212221122221122111111212121212111212221212211222212121221111111111111111111", "positions_angstrom": [[4.036, 2.027, 9.92], [1.394, 6.51, 7.44], [8.62, 4.161, 5.183], [0.421, 6.758, 11.136], [8.257, 10.079, 8.722], [5.277, 7.773, 5.654], [3.845, 8.242, 6.222], [9.301, 0.424, 6.621], [5.359, 8.343, 10.033], [4.896, 7.31, 8.933], [1.675, 0.043, 8.808], [8.517, 4.153, 8.31], [9.757, 8.275, 7.354], [2.667, 0.768, 7.771], [8.33, 10.226, 10.344], [5.045, 4.017, 12.76], [5.77, 2.664, 12.153], [6.628, 7.547, 6.508], [4.153, 6.06, 9.665], [3.245, 1.21, 11.068], [6.462, 2.76, 9.599], [6.832, 6.011, 14.107], [4.367, 3.67, 6.225], [7.568, 8.849, 12.83], [7.528, 0.946, 11.011], [9.732, 5.814, 11.727], [9.353, 4.389, 10.943], [0.484, 8.119, 12.06], [2.022, 5.938, 6.057], [6.277, 7.185, 8.075], [9.861, 10.202, 10.887], [3.202, 4.806, 6.091], [3.911, 0.792, 6.76], [8.727, 9.536, 7.272], [0.149, 3.654, 10.512], [3.847, 7.892, 7.826], [10.392, 9.596, 12.304], [3.892, 2.138, 5.802], [4.679, 3.568, 7.815], [0.535, 7.675, 8.16], [0.061, 2.708, 6.351], [5.596, 6.486, 15.044], [7.195, 4.681, 5.853], [7.486, 8.92, 6.44], [1.434, 8.998, 8.404], [0.747, 5.16, 5.34], [7.361, 7.37, 13.325], [3.81, 9.864, 5.98], [0.017, 7.187, 9.619], [7.711, 8.911, 11.194], [3.02, 7.204, 15.269], [6.609, 9.929, 13.582], [7.202, 4.192, 7.391], [10.064, 4.243, 6.002], [8.217, 3.423, 11.662], [3.516, 6.093, 11.191], [5.148, 2.332, 8.743], [7.341, 6.294, 5.792], [0.371, 0.977, 8.607], [7.022, 2.491, 11.115], [2.311, 0.092, 10.306], [2.702, 7.331, 5.468], [9.688, 4.899, 7.453], [8.979, 2.593, 8.427], [5.714, 4.137, 5.375], [1.858, 5.988, 11.088], [3.904, 4.592, 11.742], [8.381, 4.948, 9.693], [9.943, 1.676, 7.475], [3.901, 7.303, 12.109], [5.21, 1.019, 7.756], [4.193, 0.353, 12.09], [10.096, 0.73, 22.817], [0.511, 6.497, 18.326], [2.66, 4.562, 16.452], [1.347, 3.123, 20.802], [3.099, 4.54, 21.283], [1.346, 1.877, 22.389], [8.352, 7.122, 22.393], [9.178, 3.58, 15.165], [6.598, 4.541, 21.282], [8.375, 9.291, 18.072], [7.894, 2.13, 14.61], [9.19, 5.616, 17.736], [2.369, 1.74, 14.832], [1.401, 4.295, 18.046], [4.098, 1.939, 17.673], [8.358, 8.371, 20.81], [6.507, 1.943, 18.592], [1.348, 5.65, 21.002], [10.099, 9.786, 21.296], [1.35, 8.372, 20.809], [0.296, 0.736, 17.381], [7.248, 10.4, 16.518], [10.102, 8.418, 22.772], [3.098, 8.42, 22.765], [8.348, 1.875, 22.387], [3.096, 3.173, 22.758], [10.436, 4.762, 16.444], [3.682, 2.876, 15.84], [10.097, 3.171, 22.763], [4.847, 0.402, 20.999], [10.256, 9.547, 19.001], [5.088, 1.226, 15.372], [6.779, 4.373, 19.222], [3.182, 4.442, 19.102], [5.041, 3.531, 18.681], [4.257, 5.976, 16.498], [4.85, 5.654, 20.994], [1.612, 9.569, 16.976], [6.595, 3.172, 22.753], [9.552, 9.725, 16.475], [3.096, 9.788, 21.292], [5.585, 0.584, 17.376], [3.103, 5.978, 22.811], [3.073, 9.377, 19.275], [8.35, 0.398, 21.003], [9.913, 4.286, 19.112], [0.11, 3.282, 13.723], [3.854, 9.474, 14.439], [3.097, 0.732, 22.814], [8.302, 7.414, 17.709], [1.346, 0.4, 21.004], [4.845, 3.128, 20.799], [6.597, 9.789, 21.291], [6.406, 9.609, 18.921], [6.599, 5.978, 22.81], [1.341, 2.38, 17.723], [8.354, 3.123, 20.801], [8.35, 5.651, 20.999], [1.396, 8.269, 18.688], [4.751, 8.25, 18.742], [4.846, 1.878, 22.383], [4.851, 7.124, 22.389], [10.098, 5.976, 22.815], [10.099, 4.538, 21.287], [9.138, 1.335, 18.391], [1.35, 7.123, 22.394], [5.37, 6.554, 18.046], [6.6, 8.42, 22.763], [3.05, 7.426, 17.685], [4.849, 8.376, 20.807], [6.595, 0.731, 22.812], [8.545, 0.358, 15.06], [6.205, 5.133, 12.889], [10.1, 1.559, 15.677], [9.033, 9.482, 13.346], [5.142, 4.146, 16.763], [4.348, 3.675, 14.147], [8.269, 3.744, 17.161], [4.188, 7.492, 13.85], [1.809, 3.884, 11.063], [4.9, 0.229, 13.839], [8.18, 2.862, 18.77], [0.729, 0.158, 13.133], [7.08, 7.517, 10.056], [4.592, 9.352, 16.989], [2.319, 2.206, 11.955], [1.24, 1.926, 13.484], [3.036, 8.781, 16.061], [4.207, 8.932, 11.284], [8.068, 5.243, 14.79]]}, "structure_after_r2SCAN": {"cell_angstrom": [10.5, 10.5, 28.0], "elements": "O O O Si O O Si O O Si Si Si O O Si Si O Si O Si O Si Si Si O O Si O Si O O O Si Si O O Si O O Si O O Si O O O O O O O O O O Si O Si Si O O Si O O O O O O O O Si O O O O O O O Hf Hf Hf Hf Hf Hf O Hf O Hf O O O O Hf O Hf O O O Hf O O Hf O O O O O O Hf Hf O O O O Hf Hf O O O O O O O O O O Hf O O O O O Hf Hf Hf Hf O Hf O Hf O O O O O Hf O O O O O O Li Li Ti Ti O Li O O Ti Ti Li O", "tags": "100100001000001110111101111100100010100001000010111100110001100001110101211222212111111212221122221122111111212121212111212221212211222212121221111111111111111111", "positions_angstrom": [[4.043, 2.019, 9.91], [1.394, 6.51, 7.44], [8.62, 4.161, 5.183], [0.506, 6.685, 11.119], [8.257, 10.079, 8.722], [5.277, 7.773, 5.654], [3.845, 8.242, 6.222], [9.301, 0.424, 6.621], [5.391, 8.342, 10.018], [4.896, 7.31, 8.933], [1.675, 0.043, 8.808], [8.517, 4.153, 8.31], [9.757, 8.275, 7.354], [2.667, 0.768, 7.771], [8.392, 10.182, 10.326], [5.184, 3.932, 12.796], [5.858, 2.554, 12.176], [6.628, 7.547, 6.508], [4.201, 6.027, 9.664], [3.295, 1.136, 11.025], [6.48, 2.714, 9.597], [7.276, 5.801, 13.908], [4.367, 3.67, 6.225], [7.607, 8.705, 12.696], [7.576, 0.87, 11.012], [9.819, 5.746, 11.716], [9.406, 4.348, 10.898], [0.582, 8.07, 12.025], [2.022, 5.938, 6.057], [6.277, 7.185, 8.075], [9.941, 10.18, 10.853], [3.202, 4.806, 6.091], [3.911, 0.792, 6.76], [8.727, 9.536, 7.272], [0.216, 3.641, 10.467], [3.847, 7.892, 7.826], [10.437, 9.518, 12.243], [3.892, 2.138, 5.802], [4.679, 3.568, 7.815], [0.535, 7.675, 8.16], [0.061, 2.708, 6.351], [6.245, 6.268, 15.042], [7.195, 4.681, 5.853], [7.486, 8.92, 6.44], [1.434, 8.998, 8.404], [0.747, 5.16, 5.34], [7.672, 7.179, 13.114], [3.81, 9.864, 5.98], [0.072, 7.137, 9.618], [7.836, 8.805, 11.07], [3.702, 6.902, 15.254], [6.415, 9.591, 13.27], [7.202, 4.192, 7.391], [10.064, 4.243, 6.002], [8.302, 3.337, 11.602], [3.607, 5.991, 11.21], [5.148, 2.332, 8.743], [7.341, 6.294, 5.792], [0.371, 0.977, 8.607], [7.078, 2.416, 11.095], [2.318, 0.05, 10.289], [2.702, 7.331, 5.468], [9.688, 4.899, 7.453], [8.979, 2.593, 8.427], [5.714, 4.137, 5.375], [1.943, 5.927, 11.138], [4.01, 4.503, 11.802], [8.398, 4.942, 9.696], [9.943, 1.676, 7.475], [4.054, 7.186, 12.123], [5.21, 1.019, 7.756], [4.257, 0.264, 12.001], [10.877, 0.352, 22.73], [1.306, 6.157, 18.323], [3.268, 4.414, 16.464], [2.128, 2.745, 20.714], [3.88, 4.162, 21.195], [2.128, 1.5, 22.302], [9.134, 6.744, 22.305], [9.741, 3.535, 15.081], [7.38, 4.163, 21.194], [9.154, 9.09, 17.914], [8.639, 1.919, 14.644], [9.944, 5.401, 17.727], [3.162, 1.384, 14.546], [2.166, 4.088, 18.075], [4.827, 1.539, 17.672], [9.139, 7.994, 20.722], [7.33, 1.611, 18.328], [2.13, 5.273, 20.914], [10.881, 9.408, 21.208], [2.131, 7.994, 20.721], [1.132, 0.524, 17.243], [8.042, 10.095, 16.29], [10.884, 8.041, 22.684], [3.879, 8.042, 22.678], [9.129, 1.497, 22.3], [3.877, 2.795, 22.67], [11.028, 4.683, 16.296], [4.116, 2.58, 15.94], [10.878, 2.793, 22.675], [5.628, 0.024, 20.911], [10.998, 9.245, 18.931], [5.64, 1.038, 15.278], [7.538, 3.998, 19.139], [3.944, 4.072, 19.04], [5.799, 3.098, 18.603], [4.955, 5.675, 16.463], [5.631, 5.277, 20.906], [2.36, 9.309, 16.982], [7.377, 2.794, 22.666], [10.403, 9.601, 16.358], [3.877, 9.411, 21.204], [6.336, 0.284, 17.08], [3.884, 5.6, 22.723], [3.851, 9.071, 19.192], [9.131, 0.02, 20.915], [10.684, 3.933, 19.016], [0.754, 3.289, 13.706], [3.994, 9.332, 14.383], [3.879, 0.354, 22.726], [9.153, 7.225, 17.546], [2.127, 0.022, 20.917], [5.626, 2.75, 20.711], [7.379, 9.411, 21.203], [7.204, 9.295, 18.776], [7.381, 5.6, 22.722], [2.296, 2.19, 17.332], [9.135, 2.745, 20.713], [9.132, 5.273, 20.911], [2.16, 7.983, 18.635], [5.542, 7.966, 18.632], [5.628, 1.5, 22.296], [5.632, 6.746, 22.301], [10.88, 5.598, 22.727], [10.881, 4.16, 21.199], [10.0, 1.121, 18.229], [2.131, 6.745, 22.306], [6.143, 6.261, 17.964], [7.382, 8.042, 22.675], [3.797, 7.1, 17.689], [5.63, 7.999, 20.719], [7.377, 0.354, 22.724], [9.435, 0.188, 14.92], [6.394, 5.012, 12.794], [11.027, 1.411, 15.495], [9.047, 9.379, 13.234], [5.71, 3.779, 16.724], [4.62, 3.648, 14.254], [8.968, 3.568, 17.076], [4.723, 7.247, 13.76], [1.681, 3.8, 11.475], [4.934, 0.178, 13.766], [8.932, 2.596, 18.65], [0.644, 0.059, 13.256], [7.122, 7.498, 9.924], [5.352, 9.024, 16.826], [2.354, 2.045, 11.974], [1.603, 1.73, 13.658], [3.723, 8.482, 16.011], [4.387, 8.852, 11.404], [8.564, 4.997, 14.441]]}, "run_times": ["melt and quench of 2 cells with the learned potential PET-MAD, 64 runs (162 atoms): 2,114 to 5,623 s each on 4 vCPUs (AMD EPYC, Intel Xeon).", "r²SCAN relaxation, 128 runs (162 atoms): 72 to 1,006 s each on 16 vCPUs (AMD EPYC, Intel Xeon).", "HSE06 single point, 4 runs (162 atoms): 407 to 1,090 s each on 16 vCPUs (AMD EPYC, Intel Xeon)."]}